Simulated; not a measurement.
{"formula": "Ta5VFe4", "space_group": "P4/mmm", "property": "electric field gradients and quadrupole couplings", "method": {"name": "r²SCAN", "program": "dft", "known_error": "In our tests on 74 crystals, none a known magnet or with a U, 83 quadrupole couplings lay typically 10% from the measured ones, but small ones can be far off, and in four salts with nearly degenerate d orbitals Fe's Mössbauer splittings were mostly 1.6 to 3 times too large."}, "notes": ["The gradients are for atoms at rest. Vzz is the tensor's principal value of largest size. A coupling is the size of eQVzz/h, for the isotope's tabulated quadrupole moment Q (Stone, IAEA, INDC(NDS)-0833, 2021). A site's number counts its element's sites in the structure's order.", "Spin–orbit coupling is left out, which can move the gradients at and beside Ta. In our tests it moved some heavy elements' by next to nothing, and Bi's in Bi₂Se₃ by over half.", "The gradients are those of the magnetic state, whose order, uneven filling of the orbitals or slight distortion can give a site a gradient or an asymmetry that the structure's symmetry forbids. Where it makes a site's atoms differ, the largest is given. An NQR line leaves out the hyperfine field of that order, which would split it.", "The remaining notes are on the crystal's structure and ground state.", "r²SCAN puts the magnetic metals Cr, Fe and Co too low in energy beside many of their compounds, so one that has been made can seem unstable, most of all where that element is among its competing phases.", "r²SCAN can give a metal moments that are too large, or that the real one lacks, and can choose the wrong order."], "caution": "Some of these results are doubtful; see the notes after them.", "structure": {"cell": {"a": 3.071, "c": 15.525}, "sites": [["Ta", "1a", 0, 0, 0], ["Ta", "2g", 0, 0, 0.1971], ["Ta", "2g", 0, 0, 0.3943], ["V", "1d", 0.5, 0.5, 0.5], ["Fe", "2h", 0.5, 0.5, 0.0991], ["Fe", "2h", 0.5, 0.5, 0.2948]], "relaxed_in": "r²SCAN", "starting_structure": "a calculated one from the Alexandria database"}, "values": {"sites": {"Ta1": {"Vzz_1e21_V_per_m2": null}, "Ta2": {"Vzz_1e21_V_per_m2": null}, "Ta3": {"Vzz_1e21_V_per_m2": 1.71, "asymmetry": 0.0, "isotope": "181Ta", "quadrupole_coupling_size_MHz": 131, "highest_NQR_line_MHz": 28.0}, "V": {"Vzz_1e21_V_per_m2": 2.62, "asymmetry": 0.0, "Vzz_axis": "along c", "isotope": "51V", "quadrupole_coupling_size_MHz": 3.29, "highest_NQR_line_MHz": 0.705}, "Fe1": {"Vzz_1e21_V_per_m2": -0.06, "asymmetry": 0.0}, "Fe2": {"Vzz_1e21_V_per_m2": -1.58, "asymmetry": 0.0}}}, "ground_state": {"method": "r²SCAN", "program": "dft", "energy_above_hull_meV_per_atom": 61, "magnetic_order": "ferrimagnetic", "kind_of_order_is_decided_in_this_method": false}, "notes_on_the_results": {"notes": ["In 10²¹ V/m², Vzz comes out as +0.22 (asymmetry 0.00) at Ta1 and +0.24 (asymmetry 0.00) at Ta2. That isn't given as a value, since it changes much with the k-points.", "By Löwdin's projections, V's d orbitals hold 3.97 electrons, and dxy + dx²−y² − (dxz + dyz)/2 − dz² is −0.04, with z along the axis of Vzz. These counts move charge from anions to cations, so they compare only between sites with like neighbours, and to about 0.03 electron. A positive imbalance makes Vzz more positive, but uneven p orbitals, which aren't counted, often outweigh it.", "At Ta3, Fe1 and Fe2, a coarser mesh of k-points may change the gradient by up to a quarter, or by 0.04 × 10²¹ V/m² where it is small.", "The remaining notes are on the crystal's structure and ground state.", "The magnetic order is undecided, since the lowest states are too close to rank with confidence."]}, "run_times": {"this_property": ["r²SCAN single point with electric field gradients, 2 runs (10 atoms, spin-polarised): 58 s (1,350 k-points) and 86 s (2,700 k-points) on 16 vCPUs (AMD EPYC).", "r²SCAN single point (10 atoms, 576 k-points, spin-polarised): 92 s on 4 vCPUs (AMD EPYC).", "Together these used 45 vCPU-minutes."]}}